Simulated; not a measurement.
{"formula": "Zr2Se3S", "space_group": "Pmn2_1", "property": "electronic permittivity and Born charges", "method": {"name": "HSE06 perturbation theory, with the ions held, on the structure from r²SCAN+rVV10", "program": "dft", "known_error": "In our tests of HSE06 on 19 crystals without moments, the electronic permittivity was typically 2% from the measured one, and at worst 35% too low."}, "notes": ["The structure's stability wasn't tested in HSE06."], "caution": "Some of these results are doubtful; see the notes after them.", "structure": {"cell": {"a": 3.762, "b": 6.513, "c": 12.418}, "sites": [["Zr", "2a", 0, 0.0804, 0], ["Zr", "2a", 0, 0.4146, 0.4987], ["Se", "2a", 0, 0.4163, 0.1253], ["Se", "2a", 0, 0.7491, 0.8703], ["Se", "2a", 0, 0.75, 0.3713], ["S", "2a", 0, 0.0837, 0.6108]], "relaxed_in": "r²SCAN+rVV10", "starting_structure": "a calculated one from the Open Quantum Materials Database"}, "values": {"electronic_permittivity": null, "refractive_index": null, "principal_refractive_indices": null, "birefringence": null, "reflectance_below_the_gap": null, "electronic_polarisability_Å3_per_formula_unit": null, "electronic_permittivity_tensor": null, "born_charges_e": null}, "ground_state": {"method": "r²SCAN+rVV10", "program": "dft", "energy_above_hull_meV_per_atom": 7, "magnetic_order": "none"}, "notes_on_the_results": {"notes": ["Those differ slightly, which adds to the error of any difference between the runs, and can by itself fail a check.", "The numbers that follow are only as calculated, and are too unsure to count as results. The response to a field didn't converge with the k-points of our usual mesh, and no finer one was run.", "Electronic permittivity ε∞, with the ions held: 9.74 along a, 9.84 along b and 5.11 along c, with a mean of 8.23. Well below the gap and above the vibrations, the mean gives a refractive index of 2.869, and the birefringence is 0.877. Light that passes straight through the layers has indices of 3.121 and 3.137, which differ by 0.017.", "Born charges in e, as means over directions: Zr1 +5.14 (principal values +1.76, +6.72 and +6.95), Zr2 +5.24 (principal values +1.86, +6.81 and +7.05), Se1 −2.55 (principal values −3.44, −3.30 and −0.90), Se2 −2.60 (principal values −3.48, −3.38 and −0.93), Se3 −2.47 (principal values −3.33, −3.23 and −0.84), S −2.77 (principal values −3.74, −3.62 and −0.96).", "Where the gap without exact exchange is narrow or closed, as it is here, HSE06's electronic permittivity can be far off.", "The remaining notes are on the crystal's structure and ground state.", "At its size, the gap in r²SCAN+rVV10 is typically 20 to 40% too narrow, by our tests, and can be under half the real one."]}, "run_times": {"this_property": ["HSE06 single point (12 atoms, 24 k-points): 18 s on 16 vCPUs (AMD EPYC).", "HSE06 DFPT permittivity and Born charges with their ground state (12 atoms, 24 k-points): 14 min on 32 vCPUs (AMD EPYC).", "r²SCAN DFPT permittivity and Born charges with their ground state (12 atoms, 24 k-points): 74 s on 16 vCPUs (AMD EPYC).", "r²SCAN DFPT permittivity and Born charges with their ground state (12 atoms, 80 k-points, 336-point k-mesh for the density and further k-points of its own for the field's response): 3.0 min on 16 vCPUs (AMD EPYC).", "Together these used 8.8 vCPU-hours."]}}